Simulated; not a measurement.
{"formula": "La2CoPt", "space_group": "Amm2", "property": "plasma frequency and Fermi velocity", "method": {"name": "r²SCAN", "program": "The DFT code and BoltzTraP2 26.3.1", "known_error": "In our tests on 28 metals, its plasma frequencies missed the measured ones by 13% in the median and were mostly too high, most of all in the magnets Fe and FeSn, at 1.7 and 2.6 times the measured."}, "notes": ["BoltzTraP2 interpolated the bands from 457 irreducible k-points. The sums over the Fermi surface are at 300 K, without spin–orbit coupling. The plasma frequency is Drude's, unscreened. All electrons are taken to have one mean free path λ, which isn't calculated. Correlations that make electrons heavier are left out.", "These are the figures of the magnetic order that is given, and can change much with that order.", "The remaining notes are on the crystal's structure and ground state.", "r²SCAN puts the magnetic metals Cr, Fe and Co too low in energy beside many of their compounds, so one that has been made can seem unstable, most of all where that element is among its competing phases.", "r²SCAN can give a metal moments that are too large, or that the real one lacks, and can choose the wrong order."], "structure": {"cell": {"a": 4.495, "b": 3.959, "c": 10.876}, "sites": [["La", "2a", 0, 0, 0], ["La", "2b", 0.5, 0, 0.2802], ["Co", "2a", 0, 0, 0.7265], ["Pt", "2b", 0.5, 0, 0.5662]], "relaxed_in": "r²SCAN", "starting_structure": "a calculated one from the Open Quantum Materials Database"}, "values": {"plasma_frequency_eV": 2.75, "rms_fermi_velocity_1e5_m_per_s": 3.47, "resistivity_times_mean_free_path_1e-16_ohm_m2": 23.7, "lowest_plasma_frequency_eV": 2.48, "highest_plasma_frequency_eV": 3.0, "resistivity_times_mean_free_path_along_best_axis_1e-16_ohm_m2": 21.2, "resistivity_times_mean_free_path_along_worst_axis_1e-16_ohm_m2": 26.8}, "ground_state": {"method": "r²SCAN", "program": "dft", "energy_above_hull_meV_per_atom": 132, "magnetic_order": "antiferromagnetic"}, "notes_on_the_results": {"notes": ["The plasma frequency is 3.00 eV along a, 2.75 along c and 2.48 along b, with a root mean square of 2.75. On their own k-mesh, these sums have 0.58 states per eV and atom at the Fermi level.", "The resistivity times λ is 21.2 × 10⁻¹⁶ Ω m² along a, 23.7 along c and 26.8 along b, with a harmonic mean of 23.7."]}, "run_times": {"this_property": ["r²SCAN single point with band energies, 5 runs (8 atoms, 432 k-points, spin-polarised): from 53 s (bands at 188 k-points) to 1.9 min (bands at 320 k-points) on 16 vCPUs (AMD EPYC), summing to 6.4 min.", "BoltzTraP2, band interpolation and Boltzmann transport, 3 runs (8 atoms): from 5 s (12 bands, 78 irreducible k-points) to 6 s (14 bands, 457 irreducible k-points) on 4 vCPUs (AMD EPYC), summing to 16 s.", "Together these used 1.7 vCPU-hours."]}}